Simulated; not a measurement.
{"fragment": "CH3", "formula": "CH3", "covered_by": "CH3*, 8 in the cell, or 7.1 a nm²", "face": "Mo(110)", "about": "Part of a network of reactions for the thermal atomic layer deposition of Mo on itself. The slab was cut from the crystal at rev-vdW-DF2's lattice (a = 3.149 Å), and is 6.7 Å thick, with its lowest 50% of atoms held. In rev-vdW-DF2's tests of this slab with Cl, CO and an adatom, a finer k-mesh than the energies' moved an energy of adsorption by up to 0.03 eV (1.5%), a wider cell (where the site was the same) by 0.02 eV (0.8%), and more held layers by 0.02 eV (0.9%), where the percentages are of those energies' mean size. ", "method": "Plane-wave PAW DFT in our DFT code. rev-vdW-DF2 made the structures and vibrations, from starts that learned potentials proposed, and r²SCAN+rVV10, optB88-vdW and RPBE are single points on those structures. optB88-vdW is close kin to rev-vdW-DF2, so their agreement shows little. RPBE has no dispersion, so it binds large fragments too weakly, to the slab and to each other. A star marks what is adsorbed. Energies are electronic, with no zero-point energy unless they say so. PET-MAD ran with D3 dispersion. The slab is Mo64, with its lowest 32 atoms held, in a cell of 1.12 nm² by 22.5 Å, with a dipole correction. Its k-mesh is 2×2 shifted for structures and 3×3 for energies, which are extrapolated from a Gaussian smearing of 0.2 eV. Each energy had a search for lower electronic states. rev-vdW-DF2's also tested for a magnet, and the other methods have spin only where it found one. In a bond or a structure the slab's atoms are marked (s) and the layer's (l), and z is from the slab's highest atom under the layer alone. Atoms count as bonded within 1.22 times the sum of their covalent radii plus 0.1 Å, and hollows of different stacking aren't told apart. Wavenumbers are with the slab held still, so by the reduced mass the stretch of a bond to one of its atoms is too low, by up to about half where that atom is much the lighter. The layer is held still too, so the stretch of a heavy atom's bond to one of its light atoms can be several times too low. The layer's copies are spectators, and whatever the equation names is added to them. Every structure has that same count, which stay whole on the slab but are arranged anew, and its energy is taken against the layer alone, as its own search arranged it, which needn't be the lowest way. What is added can squeeze the spectators into the rest of a small cell, which can cost more than on a wide face at this coverage. Only a metal atom that is added, bare or in a complex, may bond to spectators, and not if one of its ligands is their like. Any other bond to one counts as another species, and so as another step. Whether such a layer would form, or last at a process's temperature, isn't tested here.", "the_layer_alone_in_rev-vdW-DF2": {"copies_by_their_bonds": {"C to 2 Mo; H to 1 Mo": 3, "C to 3 Mo": 3, "C to 2 Mo": 2}}, "known_errors": ["Against 9 binding energies of H, O and small molecules on Ru, Rh and Ir, derived from measurements, the mean absolute error was 0.33 eV (29% of the mean size) in rev-vdW-DF2, 0.49 (43%) in r²SCAN+rVV10, 0.33 (29%) in optB88-vdW and 0.29 (25%) in RPBE. In rev-vdW-DF2, all of them were too strong. RPBE's error is mostly that of NH₃ and two alkanes, which it binds too weakly or not at all. In rev-vdW-DF2, 7 differences between them of over 0.2 eV (0.61 on average) were 25% off, and 100% had the right sign. So rev-vdW-DF2 missed our pass mark (0.2 eV and 25%, with differences under 50% off and 85% right in sign). Trends between faces are barely tested. No measured case had a halogen, a precursor or a large ligand, or was on Mo or a compound.", "That check is of clean faces. Among spectators only two values were checked, water's binding among O on Ru and CO's barrier to burning among O on Rh (with 0.44 of a layer, against the measured 0.5), and the mean absolute error was 0.18 eV (20% of the mean size) in rev-vdW-DF2, 0.33 (37%) in r²SCAN+rVV10, 0.18 (21%) in optB88-vdW and 0.27 (30%) in RPBE. These are too few for a pass.", "A lower arrangement may exist. A fragment that is no step's reactant has seldom had such a start.", "Of 161 random states and tops on covered faces, a search twice as long from another seed found one lower by over 0.1 eV for 29 (18%), by 1.12 eV at most, and only a higher one for 25. It found one for 1 of the 2 that had none.", "In 14 random cases with no spin in the narrower cells, VASP's r²SCAN+rVV10 gave the saddles' heights over their two ends within 0.008 eV of this program's on average (1.0% of their mean size), and 0.04 eV at worst."], "search": "The learned potential PET-MAD relaxed 72 starts, and then 32 changes to the lowest. Some were set aside, as a spectator broke up (14 starts); a spectator rose out of contact with the slab (2 starts). Another learned potential relaxed the lowest again. DFT relaxed 5 of the proposed structures.", "reaction": "CH3(g) → CH3*", "its_energy_eV": {"covered": {"rev-vdW-DF2": -1.9, "r²SCAN+rVV10": -1.8, "optB88-vdW": -1.83, "RPBE": -1.05, "range": "0.85 eV, 52% of their mean size (0.10 eV without RPBE)", "signs": "agree"}, "clean": {"rev-vdW-DF2": -2.68, "r²SCAN+rVV10": -2.65, "optB88-vdW": -2.58, "RPBE": -2.04}}, "rise_from_the_clean_face_eV": {"rev-vdW-DF2": 0.78, "r²SCAN+rVV10": 0.85, "optB88-vdW": 0.74, "RPBE": 0.99, "range": "0.25 eV, 30% of their mean size (0.11 eV without RPBE)", "signs": "agree"}, "in_rev-vdW-DF2": {"bonded": "C to 2 Mo; H to 1 Mo", "bonded_on_the_clean_face": "C to 3 Mo", "bonds_to_the_slab_Å": {"C1–Mo(s)": [2.34, 2.39], "H4–Mo(s)": [2.1]}, "own_bonds_Å": {"C1–H2": 1.1, "C1–H3": 1.1, "C1–H4": 1.13}, "bader_charge_e": -0.49, "bader_charges_e": {"C1": -0.43, "H2": -0.0, "H3": -0.02, "H4": -0.04}, "work_function_eV": {"the_layer_alone": 3.7, "with_it": 3.75}, "wavenumbers_cm-1": "180 260 306 383 620 652 1231 1291 1419 2668 2920 2968", "to_the_nearest_spectators_Å": ["H4–H(l) 1.96", "H2–H(l) 2.15", "H3–H(l) 2.18"], "structure_Å": "C1 0.00 0.00 1.86; H2 -0.92 0.02 2.48; H3 0.80 0.53 2.41; H4 0.34 -1.07 1.94; Mo(s) 0.37 -1.23 -0.16; Mo(s) -0.57 1.26 -0.02; H(l) 0.11 -2.95 2.46; H(l) -2.57 -1.26 2.01; H(l) 2.66 1.57 1.98"}, "run_times": ["a search for a fragment's layers with the learned potential PET-MAD (128 atoms): 2,259 s on 16 vCPUs (AMD EPYC).", "anneals by molecular dynamics, and relaxations with a learned potential, and not DFT (96 atoms): 105 s on one shared H100.", "relaxations with a learned potential, and not DFT, 2 runs (96 to 100 atoms): 1 to 2 s each on one shared H100.", "rev-vdW-DF2 relaxation of a slab in our DFT code, 10 runs (96 to 100 atoms): 59 to 222 s each on 16 vCPUs (AMD EPYC, Intel Xeon).", "rev-vdW-DF2 single point on a slab in our DFT code, with a search for lower electronic states, 5 runs (96 to 100 atoms): 28 to 825 s each on 16 vCPUs (AMD EPYC, Intel Xeon).", "a search for a fragment's poses with the learned potential PET-MAD (68 atoms): 51 s on 16 vCPUs (AMD EPYC).", "a search for a fragment's poses among spectators with the learned potential PET-MAD (100 atoms): 512 s on 16 vCPUs (Intel Xeon).", "r²SCAN+rVV10 single point on a slab in our DFT code, with a search for lower electronic states, 2 runs (96 to 100 atoms): 140 to 223 s each on 16 vCPUs (AMD EPYC).", "optB88-vdW single point on a slab in our DFT code, with a search for lower electronic states, 2 runs (96 to 100 atoms): 194 to 227 s each on 16 vCPUs (Intel Xeon).", "RPBE single point on a slab in our DFT code, with a search for lower electronic states, 2 runs (96 to 100 atoms): 47 to 133 s each on 16 vCPUs (AMD EPYC, Intel Xeon).", "rev-vdW-DF2 force constants of an adsorbate by finite differences in our DFT code (100 atoms): 1,128 s on 16 vCPUs (Intel Xeon)."]}